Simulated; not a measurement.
{"material": "amorphous B₀.₈Mg₀.₂O₁.₄ on 4H-SiC", "family": "amorphous insulators on GaN and silicon carbide", "design": {"channel": "4H-SiC", "host": "B", "guest": "Mg", "share": 0.2, "nitrogen": 0}, "what": "one periodic stack of amorphous B₀.₈Mg₀.₂O₁.₄ and 4H-SiC(0001), with two interfaces", "formula": "Mg10B40C120H24O82Si120", "method": "Quenched from the melt with the learned potential PET-MAD, and partly relaxed in r²SCAN with the channel's inner planes held. The barriers use this stack's line-up, HSE06 edges for the channel, and dielectric-dependent PBE0 edges for the vibrating glass. The channel is two mirrored halves, whose backs are capped with hydrogen and face each other across a gap.", "check_against_measurements": {"summary": "Barriers for holes were compared with 18 photoemission values from three groups, mostly of simple oxides on GaN. A change of insulator within one group's values was 0.63 eV off, against 1.03 eV for predicting no change, but among the metal oxides alone it was hardly better than predicting no change. Barriers for electrons failed the same check (1.6 eV off, no better than no change), and oxynitrides, the interface's own dipole and the other properties are unchecked.", "properties": {"barrier for holes": {"bar": "missed, with an error in a change of 0.63 eV, where 0.5 was allowed and predicting no change gives 1.03", "least_change_taken_as_resolved": "0.65 eV"}}, "failed": {"barrier for electrons": "an error in a change of 1.63 eV, against a bar of 0.50 and 1.60 for predicting no change"}}, "caveats": ["The hybrid's gaps of these glasses can miss those of real films by about 2 eV either way. Silica's is 9.9 eV against a measured 8.9 (Afanas'ev and Stesmans, 2000), and MgO's barriers on GaN are 2.3 eV for holes and 0.1 for electrons, against a measured 1.2 and 2.8 (Supardan and colleagues, 2019)."], "caution": "Some of these results are doubtful; see the notes after them.", "quench_ps": 14.1, "barriers_ev": {"electrons": 1.181, "holes": 4.624}, "r2scan_gap_at_one_k_point_ev": 2.828, "largest_force_left_ev_angstrom": 0.039, "structure_from_learned_potential": {"lattice_angstrom": [[9.228, 5.328, 0.0], [-9.228, 5.328, 0.0], [0.0, 0.0, 47.568]], "sites_fractional": [["Si", 0.0022, 0.507, 0.5766], ["Si", 0.1702, 0.8388, 0.5758], ["Si", 0.0015, 0.0032, 0.5778], ["Si", 0.1643, 0.3338, 0.5765], ["Si", 0.3337, 0.6691, 0.5774], ["Si", 0.3344, 0.171, 0.5751], ["Si", 0.4953, 0.496, 0.5742], ["Si", 0.6645, 0.8347, 0.5786], ["Si", 0.4949, 0.9978, 0.5748], ["Si", 0.6667, 0.3319, 0.5748], ["Si", 0.832, 0.6692, 0.5773], ["Si", 0.8287, 0.1695, 0.5768], ["C", 0.1677, 0.6701, 0.563], ["C", 0.3327, 0.0042, 0.5619], ["C", 0.1671, 0.1699, 0.5628], ["C", 0.3298, 0.5006, 0.5629], ["C", 0.4993, 0.8338, 0.5628], ["C", 0.5022, 0.3336, 0.5615], ["C", 0.6645, 0.667, 0.5638], ["C", 0.8326, 0.003, 0.5645], ["C", 0.6632, 0.1644, 0.5622], ["C", 0.8334, 0.502, 0.5635], ["C", 0.0003, 0.8346, 0.5637], ["C", 0.9981, 0.3359, 0.5639], ["Si", 0.1669, 0.6672, 0.5235], ["Si", 0.333, 0.0007, 0.5228], ["Si", 0.1665, 0.1672, 0.5234], ["Si", 0.3323, 0.5002, 0.5233], ["Si", 0.5001, 0.8331, 0.5235], ["Si", 0.5005, 0.3332, 0.5226], ["Si", 0.6666, 0.6672, 0.5238], ["Si", 0.8329, 0.0005, 0.5243], ["Si", 0.6659, 0.1655, 0.5229], ["Si", 0.8336, 0.5009, 0.5235], ["Si", 0.9999, 0.8335, 0.5238], ["Si", 0.9997, 0.3336, 0.5237], ["C", 0.1667, 0.5, 0.5101], ["C", 0.3333, 0.8333, 0.5101], ["C", 0.1667, 1.0, 0.5101], ["C", 0.3333, 0.3333, 0.5101], ["C", 0.5, 0.6667, 0.5101], ["C", 0.5, 0.1667, 0.5101], ["C", 0.6667, 0.5, 0.5101], ["C", 0.8333, 0.8333, 0.5101], ["C", 0.6667, 1.0, 0.5101], ["C", 0.8333, 0.3333, 0.5101], ["C", 0.0, 0.6667, 0.5101], ["C", 0.0, 0.1667, 0.5101], ["Si", 0.1667, 0.5, 0.4702], ["Si", 0.3333, 0.8333, 0.4702], ["Si", 0.1667, 1.0, 0.4702], ["Si", 0.3333, 0.3333, 0.4702], ["Si", 0.5, 0.6667, 0.4702], ["Si", 0.5, 0.1667, 0.4702], ["Si", 0.6667, 0.5, 0.4702], ["Si", 0.8333, 0.8333, 0.4702], ["Si", 0.6667, 1.0, 0.4702], ["Si", 0.8333, 0.3333, 0.4702], ["Si", 0.0, 0.6667, 0.4702], ["Si", 0.0, 0.1667, 0.4702], ["C", 0.1667, 0.6667, 0.457], ["C", 0.3333, 0.0, 0.457], ["C", 0.1667, 0.1667, 0.457], ["C", 0.3333, 0.5, 0.457], ["C", 0.5, 0.8333, 0.457], ["C", 0.5, 0.3333, 0.457], ["C", 0.6667, 0.6667, 0.457], ["C", 0.8333, 0.0, 0.457], ["C", 0.6667, 0.1667, 0.457], ["C", 0.8333, 0.5, 0.457], ["C", 0.0, 0.8333, 0.457], ["C", 0.0, 0.3333, 0.457], ["Si", 0.1667, 0.6667, 0.4173], ["Si", 0.3333, 0.0, 0.4173], ["Si", 0.1667, 0.1667, 0.4173], ["Si", 0.3333, 0.5, 0.4173], ["Si", 0.5, 0.8333, 0.4173], ["Si", 0.5, 0.3333, 0.4173], ["Si", 0.6667, 0.6667, 0.4173], ["Si", 0.8333, 0.0, 0.4173], ["Si", 0.6667, 0.1667, 0.4173], ["Si", 0.8333, 0.5, 0.4173], ["Si", 0.0, 0.8333, 0.4173], ["Si", 0.0, 0.3333, 0.4173], ["C", 1.0, 0.5, 0.4042], ["C", 0.1667, 0.8333, 0.4042], ["C", 0.0, 0.0, 0.4042], ["C", 0.1667, 0.3333, 0.4042], ["C", 0.3333, 0.6667, 0.4042], ["C", 0.3333, 0.1667, 0.4042], ["C", 0.5, 0.5, 0.4042], ["C", 0.6667, 0.8333, 0.4042], ["C", 0.5, 1.0, 0.4042], ["C", 0.6667, 0.3333, 0.4042], ["C", 0.8333, 0.6667, 0.4042], ["C", 0.8333, 0.1667, 0.4042], ["Si", 1.0, 0.5, 0.3644], ["Si", 0.1667, 0.8333, 0.3644], ["Si", 0.0, 0.0, 0.3644], ["Si", 0.1667, 0.3333, 0.3644], ["Si", 0.3333, 0.6667, 0.3644], ["Si", 0.3333, 0.1667, 0.3644], ["Si", 0.5, 0.5, 0.3644], ["Si", 0.6667, 0.8333, 0.3644], ["Si", 0.5, 1.0, 0.3644], ["Si", 0.6667, 0.3333, 0.3644], ["Si", 0.8333, 0.6667, 0.3644], ["Si", 0.8333, 0.1667, 0.3644], ["C", 0.1667, 0.6667, 0.3511], ["C", 0.3333, 0.0, 0.3511], ["C", 0.1667, 0.1667, 0.3511], ["C", 0.3333, 0.5, 0.3511], ["C", 0.5, 0.8333, 0.3511], ["C", 0.5, 0.3333, 0.3511], ["C", 0.6667, 0.6667, 0.3511], ["C", 0.8333, 0.0, 0.3511], ["C", 0.6667, 0.1667, 0.3511], ["C", 0.8333, 0.5, 0.3511], ["C", 0.0, 0.8333, 0.3511], ["C", 0.0, 0.3333, 0.3511], ["H", 0.1667, 0.6667, 0.3286], ["H", 0.3333, 0.0, 0.3286], ["H", 0.1667, 0.1667, 0.3286], ["H", 0.3333, 0.5, 0.3286], ["H", 0.5, 0.8333, 0.3286], ["H", 0.5, 0.3333, 0.3286], ["H", 0.6667, 0.6667, 0.3286], ["H", 0.8333, 0.0, 0.3286], ["H", 0.6667, 0.1667, 0.3286], ["H", 0.8333, 0.5, 0.3286], ["H", 0.0, 0.8333, 0.3286], ["H", 0.0, 0.3333, 0.3286], ["Si", 0.0035, 0.5071, 0.0001], ["Si", 0.1634, 0.8283, 0.9993], ["Si", 0.9968, 0.0004, 0.0006], ["Si", 0.1655, 0.3352, 0.9998], ["Si", 0.3378, 0.6716, 0.0006], ["Si", 0.3321, 0.1711, 0.9995], ["Si", 0.5072, 0.5043, 0.9993], ["Si", 0.671, 0.8355, 0.0034], ["Si", 0.498, 0.9943, 0.9994], ["Si", 0.6697, 0.3335, 0.999], ["Si", 0.8293, 0.6663, 0.9997], ["Si", 0.8335, 0.1625, 0.0001], ["C", 0.1705, 0.6684, 0.0142], ["C", 0.3318, 0.0006, 0.0113], ["C", 0.1654, 0.1678, 0.013], ["C", 0.3358, 0.5012, 0.0119], ["C", 0.5024, 0.8342, 0.0146], ["C", 0.5019, 0.334, 0.0125], ["C", 0.6671, 0.6674, 0.0147], ["C", 0.835, 0.0019, 0.0157], ["C", 0.6654, 0.1641, 0.0119], ["C", 0.8334, 0.501, 0.013], ["C", 0.9989, 0.833, 0.0125], ["C", 0.9981, 0.3349, 0.0124], ["Si", 0.1673, 0.667, 0.0532], ["Si", 0.3329, 0.0001, 0.0521], ["Si", 0.1664, 0.1669, 0.0528], ["Si", 0.3339, 0.5002, 0.0524], ["Si", 0.5003, 0.8336, 0.0536], ["Si", 0.5005, 0.3335, 0.0525], ["Si", 0.6667, 0.6664, 0.0536], ["Si", 0.8338, 0.0006, 0.054], ["Si", 0.6663, 0.166, 0.0524], ["Si", 0.8332, 0.5001, 0.0527], ["Si", 0.9996, 0.833, 0.0525], ["Si", 0.9994, 0.3336, 0.0525], ["C", 0.1667, 0.5, 0.0661], ["C", 0.3333, 0.8333, 0.0661], ["C", 0.1667, 1.0, 0.0661], ["C", 0.3333, 0.3333, 0.0661], ["C", 0.5, 0.6667, 0.0661], ["C", 0.5, 0.1667, 0.0661], ["C", 0.6667, 0.5, 0.0661], ["C", 0.8333, 0.8333, 0.0661], ["C", 0.6667, 1.0, 0.0661], ["C", 0.8333, 0.3333, 0.0661], ["C", 0.0, 0.6667, 0.0661], ["C", 0.0, 0.1667, 0.0661], ["Si", 0.1667, 0.5, 0.1059], ["Si", 0.3333, 0.8333, 0.1059], ["Si", 0.1667, 1.0, 0.1059], ["Si", 0.3333, 0.3333, 0.1059], ["Si", 0.5, 0.6667, 0.1059], ["Si", 0.5, 0.1667, 0.1059], ["Si", 0.6667, 0.5, 0.1059], ["Si", 0.8333, 0.8333, 0.1059], ["Si", 0.6667, 1.0, 0.1059], ["Si", 0.8333, 0.3333, 0.1059], ["Si", 0.0, 0.6667, 0.1059], ["Si", 0.0, 0.1667, 0.1059], ["C", 0.1667, 0.6667, 0.1191], ["C", 0.3333, 0.0, 0.1191], ["C", 0.1667, 0.1667, 0.1191], ["C", 0.3333, 0.5, 0.1191], ["C", 0.5, 0.8333, 0.1191], ["C", 0.5, 0.3333, 0.1191], ["C", 0.6667, 0.6667, 0.1191], ["C", 0.8333, 0.0, 0.1191], ["C", 0.6667, 0.1667, 0.1191], ["C", 0.8333, 0.5, 0.1191], ["C", 0.0, 0.8333, 0.1191], ["C", 0.0, 0.3333, 0.1191], ["Si", 0.1667, 0.6667, 0.1588], ["Si", 0.3333, 0.0, 0.1588], ["Si", 0.1667, 0.1667, 0.1588], ["Si", 0.3333, 0.5, 0.1588], ["Si", 0.5, 0.8333, 0.1588], ["Si", 0.5, 0.3333, 0.1588], ["Si", 0.6667, 0.6667, 0.1588], ["Si", 0.8333, 0.0, 0.1588], ["Si", 0.6667, 0.1667, 0.1588], ["Si", 0.8333, 0.5, 0.1588], ["Si", 0.0, 0.8333, 0.1588], ["Si", 0.0, 0.3333, 0.1588], ["C", 1.0, 0.5, 0.1719], ["C", 0.1667, 0.8333, 0.1719], ["C", 0.0, 0.0, 0.1719], ["C", 0.1667, 0.3333, 0.1719], ["C", 0.3333, 0.6667, 0.1719], ["C", 0.3333, 0.1667, 0.1719], ["C", 0.5, 0.5, 0.1719], ["C", 0.6667, 0.8333, 0.1719], ["C", 0.5, 1.0, 0.1719], ["C", 0.6667, 0.3333, 0.1719], ["C", 0.8333, 0.6667, 0.1719], ["C", 0.8333, 0.1667, 0.1719], ["Si", 1.0, 0.5, 0.2117], ["Si", 0.1667, 0.8333, 0.2117], ["Si", 0.0, 0.0, 0.2117], ["Si", 0.1667, 0.3333, 0.2117], ["Si", 0.3333, 0.6667, 0.2117], ["Si", 0.3333, 0.1667, 0.2117], ["Si", 0.5, 0.5, 0.2117], ["Si", 0.6667, 0.8333, 0.2117], ["Si", 0.5, 1.0, 0.2117], ["Si", 0.6667, 0.3333, 0.2117], ["Si", 0.8333, 0.6667, 0.2117], ["Si", 0.8333, 0.1667, 0.2117], ["C", 0.1667, 0.6667, 0.225], ["C", 0.3333, 0.0, 0.225], ["C", 0.1667, 0.1667, 0.225], ["C", 0.3333, 0.5, 0.225], ["C", 0.5, 0.8333, 0.225], ["C", 0.5, 0.3333, 0.225], ["C", 0.6667, 0.6667, 0.225], ["C", 0.8333, 0.0, 0.225], ["C", 0.6667, 0.1667, 0.225], ["C", 0.8333, 0.5, 0.225], ["C", 0.0, 0.8333, 0.225], ["C", 0.0, 0.3333, 0.225], ["H", 0.1667, 0.6667, 0.2475], ["H", 0.3333, 0.0, 0.2475], ["H", 0.1667, 0.1667, 0.2475], ["H", 0.3333, 0.5, 0.2475], ["H", 0.5, 0.8333, 0.2475], ["H", 0.5, 0.3333, 0.2475], ["H", 0.6667, 0.6667, 0.2475], ["H", 0.8333, 0.0, 0.2475], ["H", 0.6667, 0.1667, 0.2475], ["H", 0.8333, 0.5, 0.2475], ["H", 0.0, 0.8333, 0.2475], ["H", 0.0, 0.3333, 0.2475], ["O", 0.37, 0.6519, 0.7737], ["B", 0.2351, 0.7589, 0.665], ["B", 0.4099, 0.3244, 0.6222], ["O", 0.7242, 0.2455, 0.6524], ["B", 0.1538, 0.0488, 0.7074], ["B", 0.1702, 0.1858, 0.8624], ["O", 0.6886, 0.0015, 0.7721], ["O", 0.5134, 0.646, 0.735], ["O", 0.4551, 0.4895, 0.8234], ["B", 0.8387, 0.9933, 0.9577], ["B", 0.3997, 0.4227, 0.8505], ["O", 0.4733, 0.4775, 0.8732], ["O", 0.7014, 0.8591, 0.9692], ["O", 0.1074, 0.0471, 0.7349], ["O", 0.2882, 0.3247, 0.9276], ["O", 0.0254, 0.1299, 0.8563], ["O", 0.7234, 0.4042, 0.6866], ["Mg", 0.4976, 0.7593, 0.6374], ["O", 0.3607, 0.6992, 0.9664], ["B", 0.6612, 0.8227, 0.9351], ["B", 0.6786, 0.5947, 0.9492], ["O", 0.5553, 0.9758, 0.8722], ["B", 0.087, 0.6687, 0.9505], ["B", 0.7814, 0.6713, 0.6375], ["O", 0.3239, 0.1893, 0.9655], ["O", 0.1076, 0.6654, 0.6529], ["O", 0.9381, 0.0326, 0.7679], ["Mg", 0.0041, 0.4776, 0.9063], ["Mg", 0.8445, 0.1838, 0.9245], ["O", 0.8348, 0.0434, 0.6728], ["B", 0.563, 0.2119, 0.8353], ["O", 0.8255, 0.3053, 0.7343], ["O", 0.3586, 0.0104, 0.8828], ["O", 0.1678, 0.6577, 0.8242], ["B", 0.1053, 0.5805, 0.8453], ["O", 0.1054, 0.6934, 0.7603], ["B", 0.777, 0.3843, 0.7479], ["O", 0.7955, 0.9622, 0.9288], ["O", 0.4897, 0.9604, 0.9653], ["O", 0.576, 0.2048, 0.8635], ["B", 0.3374, 0.8987, 0.6218], ["O", 0.8116, 0.1926, 0.6113], ["Mg", 0.9798, 0.9836, 0.6486], ["Mg", 0.9021, 0.7746, 0.6953], ["B", 0.4049, 0.0993, 0.698], ["O", 0.043, 0.5016, 0.8662], ["O", 0.4714, 0.9848, 0.6096], ["B", 0.4271, 0.6858, 0.7487], ["O", 0.5381, 0.5209, 0.9656], ["O", 0.465, 0.4552, 0.6076], ["O", 0.8511, 0.779, 0.6564], ["O", 0.7905, 0.3977, 0.7765], ["O", 0.518, 0.1713, 0.6807], ["O", 0.6937, 0.6025, 0.7038], ["O", 0.4249, 0.3484, 0.6503], ["B", 0.8101, 0.0143, 0.7705], ["B", 0.5189, 0.501, 0.6511], ["O", 0.6675, 0.3243, 0.8198], ["O", 0.837, 0.6752, 0.6113], ["B", 0.7339, 0.2499, 0.6236], ["O", 0.4161, 0.8011, 0.7334], ["O", 0.6572, 0.8295, 0.6121], ["O", 0.9454, 0.2719, 0.6957], ["B", 0.31, 0.0973, 0.8939], ["O", 0.2034, 0.1114, 0.8813], ["B", 0.0484, 0.6825, 0.7369], ["O", 0.0143, 0.0121, 0.6107], ["O", 0.6725, 0.4799, 0.9296], ["O", 0.7637, 0.9761, 0.849], ["B", 0.7072, 0.4844, 0.7067], ["Mg", 0.5053, 0.4972, 0.9119], ["O", 0.9701, 0.0021, 0.9667], ["Mg", 0.5546, 0.6734, 0.6951], ["O", 0.0054, 0.5226, 0.611], ["B", 0.8897, 0.0852, 0.8622], ["O", 0.8345, 0.129, 0.966], ["B", 0.3601, 0.8406, 0.7116], ["O", 0.7109, 0.4526, 0.7356], ["B", 0.4942, 0.0625, 0.8735], ["B", 0.7057, 0.9899, 0.6878], ["O", 0.6802, 0.3274, 0.9651], ["B", 0.5518, 0.5562, 0.805], ["B", 0.1638, 0.333, 0.9375], ["O", 0.6706, 0.3153, 0.6093], ["O", 0.3687, 0.1592, 0.9191], ["B", 0.828, 0.2216, 0.713], ["O", 0.5306, 0.8244, 0.9302], ["O", 0.3831, 0.942, 0.7815], ["O", 0.2649, 0.3017, 0.8471], ["O", 0.349, 0.1916, 0.6098], ["O", 0.47, 0.5896, 0.6602], ["O", 0.206, 0.8583, 0.61], ["O", 0.5643, 0.1823, 0.7781], ["B", 0.0798, 0.5505, 0.6356], ["O", 0.3018, 0.1335, 0.7027], ["O", 0.0526, 0.2144, 0.6553], ["B", 0.6953, 0.0212, 0.868], ["O", 0.348, 0.8678, 0.6502], ["O", 0.7981, 0.3445, 0.9216], ["O", 0.0625, 0.3276, 0.9202], ["O", 0.1477, 0.8006, 0.9656], ["O", 0.8202, 0.1329, 0.8819], ["O", 0.6605, 0.5452, 0.6456], ["B", 0.4573, 0.8287, 0.9532], ["B", 0.1072, 0.3337, 0.6367], ["O", 0.8638, 0.8379, 0.7352], ["O", 0.0618, 0.9757, 0.6868], ["Mg", 0.2544, 0.7299, 0.7882], ["O", 0.8063, 0.6579, 0.9659], ["O", 0.1566, 0.3266, 0.6112], ["O", 0.333, 0.6758, 0.6111], ["O", 0.1042, 0.4485, 0.6479], ["O", 0.2626, 0.7475, 0.6931], ["O", 0.6576, 0.6904, 0.929], ["O", 0.6496, 0.614, 0.7871], ["O", 0.5922, 0.8635, 0.6824], ["Mg", 0.5317, 0.0023, 0.7498], ["B", 0.3227, 0.2231, 0.9383], ["O", 0.9837, 0.669, 0.714], ["B", 0.6746, 0.3036, 0.7918], ["B", 0.6503, 0.277, 0.6721], ["B", 0.4538, 0.0668, 0.7945], ["O", 0.0936, 0.6626, 0.9232], ["O", 0.447, 0.0957, 0.8224], ["Mg", 0.6887, 0.6461, 0.7468], ["B", 0.721, 0.3848, 0.938], ["B", 0.9697, 0.9646, 0.7445], ["O", 0.4045, 0.9877, 0.7142], ["B", 0.9459, 0.1848, 0.6746], ["O", 0.0181, 0.5364, 0.9664], ["O", 0.7114, 0.0813, 0.7107], ["O", 0.1588, 0.341, 0.966]]}, "structure_after_r2scan": {"lattice_angstrom": [[9.228, 5.328, 0.0], [-9.228, 5.328, 0.0], [0.0, 0.0, 47.568]], "sites_fractional": [["Si", 0.0024, 0.5045, 0.5764], ["Si", 0.1706, 0.8369, 0.5757], ["Si", 0.0007, 0.0002, 0.5777], ["Si", 0.1645, 0.3308, 0.5759], ["Si", 0.3325, 0.6655, 0.5768], ["Si", 0.3339, 0.1691, 0.5746], ["Si", 0.4965, 0.4941, 0.5742], ["Si", 0.6654, 0.8328, 0.578], ["Si", 0.4953, 0.9963, 0.5745], ["Si", 0.6673, 0.3292, 0.5748], ["Si", 0.8317, 0.666, 0.5771], ["Si", 0.8296, 0.1671, 0.5761], ["C", 0.1674, 0.6681, 0.563], ["C", 0.3328, 0.0027, 0.5619], ["C", 0.1662, 0.1668, 0.5627], ["C", 0.3308, 0.4981, 0.5629], ["C", 0.4991, 0.8317, 0.5629], ["C", 0.5028, 0.3319, 0.5617], ["C", 0.665, 0.6649, 0.5638], ["C", 0.8329, 0.0009, 0.5643], ["C", 0.6635, 0.1624, 0.5621], ["C", 0.8336, 0.4998, 0.5637], ["C", 0.9999, 0.832, 0.564], ["C", 0.9989, 0.3344, 0.5638], ["Si", 0.1668, 0.6669, 0.5233], ["Si", 0.333, 0.0005, 0.5227], ["Si", 0.1663, 0.1665, 0.5232], ["Si", 0.3326, 0.4998, 0.5232], ["Si", 0.5, 0.8328, 0.5234], ["Si", 0.5008, 0.3329, 0.5226], ["Si", 0.6665, 0.6666, 0.5237], ["Si", 0.833, 0.0002, 0.524], ["Si", 0.6658, 0.1651, 0.5228], ["Si", 0.8336, 0.5004, 0.5235], ["Si", 0.0, 0.8329, 0.5238], ["Si", 0.9999, 0.3334, 0.5235], ["C", 0.1667, 0.5, 0.5101], ["C", 0.3333, 0.8333, 0.5101], ["C", 0.1667, 1.0, 0.5101], ["C", 0.3333, 0.3333, 0.5101], ["C", 0.5, 0.6667, 0.5101], ["C", 0.5, 0.1667, 0.5101], ["C", 0.6667, 0.5, 0.5101], ["C", 0.8333, 0.8333, 0.5101], ["C", 0.6667, 1.0, 0.5101], ["C", 0.8333, 0.3333, 0.5101], ["C", 0.0, 0.6667, 0.5101], ["C", 0.0, 0.1667, 0.5101], ["Si", 0.1667, 0.5, 0.4702], ["Si", 0.3333, 0.8333, 0.4702], ["Si", 0.1667, 1.0, 0.4702], ["Si", 0.3333, 0.3333, 0.4702], ["Si", 0.5, 0.6667, 0.4702], ["Si", 0.5, 0.1667, 0.4702], ["Si", 0.6667, 0.5, 0.4702], ["Si", 0.8333, 0.8333, 0.4702], ["Si", 0.6667, 1.0, 0.4702], ["Si", 0.8333, 0.3333, 0.4702], ["Si", 0.0, 0.6667, 0.4702], ["Si", 0.0, 0.1667, 0.4702], ["C", 0.1667, 0.6667, 0.457], ["C", 0.3333, 0.0, 0.457], ["C", 0.1667, 0.1667, 0.457], ["C", 0.3333, 0.5, 0.457], ["C", 0.5, 0.8333, 0.457], ["C", 0.5, 0.3333, 0.457], ["C", 0.6667, 0.6667, 0.457], ["C", 0.8333, 0.0, 0.457], ["C", 0.6667, 0.1667, 0.457], ["C", 0.8333, 0.5, 0.457], ["C", 0.0, 0.8333, 0.457], ["C", 0.0, 0.3333, 0.457], ["Si", 0.1667, 0.6667, 0.4173], ["Si", 0.3333, 0.0, 0.4173], ["Si", 0.1667, 0.1667, 0.4173], ["Si", 0.3333, 0.5, 0.4173], ["Si", 0.5, 0.8333, 0.4173], ["Si", 0.5, 0.3333, 0.4173], ["Si", 0.6667, 0.6667, 0.4173], ["Si", 0.8333, 0.0, 0.4173], ["Si", 0.6667, 0.1667, 0.4173], ["Si", 0.8333, 0.5, 0.4173], ["Si", 0.0, 0.8333, 0.4173], ["Si", 0.0, 0.3333, 0.4173], ["C", 1.0, 0.5, 0.4042], ["C", 0.1667, 0.8333, 0.4042], ["C", 0.0, 0.0, 0.4042], ["C", 0.1667, 0.3333, 0.4042], ["C", 0.3333, 0.6667, 0.4042], ["C", 0.3333, 0.1667, 0.4042], ["C", 0.5, 0.5, 0.4042], ["C", 0.6667, 0.8333, 0.4042], ["C", 0.5, 1.0, 0.4042], ["C", 0.6667, 0.3333, 0.4042], ["C", 0.8333, 0.6667, 0.4042], ["C", 0.8333, 0.1667, 0.4042], ["Si", 1.0, 0.5, 0.3644], ["Si", 0.1667, 0.8333, 0.3644], ["Si", 0.0, 0.0, 0.3644], ["Si", 0.1667, 0.3333, 0.3644], ["Si", 0.3333, 0.6667, 0.3644], ["Si", 0.3333, 0.1667, 0.3644], ["Si", 0.5, 0.5, 0.3644], ["Si", 0.6667, 0.8333, 0.3644], ["Si", 0.5, 1.0, 0.3644], ["Si", 0.6667, 0.3333, 0.3644], ["Si", 0.8333, 0.6667, 0.3644], ["Si", 0.8333, 0.1667, 0.3644], ["C", 0.1667, 0.6667, 0.3511], ["C", 0.3333, 0.0, 0.3511], ["C", 0.1667, 0.1667, 0.3511], ["C", 0.3333, 0.5, 0.3511], ["C", 0.5, 0.8333, 0.3511], ["C", 0.5, 0.3333, 0.3511], ["C", 0.6667, 0.6667, 0.3511], ["C", 0.8333, 0.0, 0.3511], ["C", 0.6667, 0.1667, 0.3511], ["C", 0.8333, 0.5, 0.3511], ["C", 0.0, 0.8333, 0.3511], ["C", 0.0, 0.3333, 0.3511], ["H", 0.1667, 0.6667, 0.3286], ["H", 0.3333, 0.0, 0.3286], ["H", 0.1667, 0.1667, 0.3286], ["H", 0.3333, 0.5, 0.3286], ["H", 0.5, 0.8333, 0.3286], ["H", 0.5, 0.3333, 0.3286], ["H", 0.6667, 0.6667, 0.3286], ["H", 0.8333, 0.0, 0.3286], ["H", 0.6667, 0.1667, 0.3286], ["H", 0.8333, 0.5, 0.3286], ["H", 0.0, 0.8333, 0.3286], ["H", 0.0, 0.3333, 0.3286], ["Si", 0.0035, 0.5068, 1.0], ["Si", 0.1631, 0.8283, 0.9995], ["Si", 0.9972, 0.0, 0.0006], ["Si", 0.1662, 0.3349, 0.9998], ["Si", 0.337, 0.671, 0.0007], ["Si", 0.3318, 0.1696, 0.9997], ["Si", 0.5057, 0.5033, 0.9991], ["Si", 0.6704, 0.8348, 0.0034], ["Si", 0.4977, 0.9943, 0.9995], ["Si", 0.6695, 0.333, 0.9991], ["Si", 0.8291, 0.6655, 0.9999], ["Si", 0.8334, 0.1626, 0.0004], ["C", 0.17, 0.668, 0.0142], ["C", 0.3317, 0.0, 0.0113], ["C", 0.1655, 0.1675, 0.013], ["C", 0.3355, 0.501, 0.0118], ["C", 0.5022, 0.8339, 0.0145], ["C", 0.5017, 0.3336, 0.0122], ["C", 0.6663, 0.6666, 0.0144], ["C", 0.8347, 0.0012, 0.0155], ["C", 0.6653, 0.164, 0.0119], ["C", 0.8335, 0.5005, 0.0129], ["C", 0.9986, 0.8327, 0.0124], ["C", 0.9988, 0.3349, 0.0121], ["Si", 0.1672, 0.6668, 0.0532], ["Si", 0.3329, 0.9999, 0.0522], ["Si", 0.1662, 0.1667, 0.0528], ["Si", 0.334, 0.5002, 0.0524], ["Si", 0.5003, 0.8334, 0.0535], ["Si", 0.5005, 0.3335, 0.0524], ["Si", 0.6664, 0.6662, 0.0534], ["Si", 0.8337, 0.0004, 0.054], ["Si", 0.6662, 0.1658, 0.0524], ["Si", 0.8332, 0.5, 0.0526], ["Si", 0.9995, 0.8329, 0.0526], ["Si", 0.9995, 0.3336, 0.0525], ["C", 0.1667, 0.5, 0.0661], ["C", 0.3333, 0.8333, 0.0661], ["C", 0.1667, 1.0, 0.0661], ["C", 0.3333, 0.3333, 0.0661], ["C", 0.5, 0.6667, 0.0661], ["C", 0.5, 0.1667, 0.0661], ["C", 0.6667, 0.5, 0.0661], ["C", 0.8333, 0.8333, 0.0661], ["C", 0.6667, 1.0, 0.0661], ["C", 0.8333, 0.3333, 0.0661], ["C", 0.0, 0.6667, 0.0661], ["C", 0.0, 0.1667, 0.0661], ["Si", 0.1667, 0.5, 0.1059], ["Si", 0.3333, 0.8333, 0.1059], ["Si", 0.1667, 1.0, 0.1059], ["Si", 0.3333, 0.3333, 0.1059], ["Si", 0.5, 0.6667, 0.1059], ["Si", 0.5, 0.1667, 0.1059], ["Si", 0.6667, 0.5, 0.1059], ["Si", 0.8333, 0.8333, 0.1059], ["Si", 0.6667, 1.0, 0.1059], ["Si", 0.8333, 0.3333, 0.1059], ["Si", 0.0, 0.6667, 0.1059], ["Si", 0.0, 0.1667, 0.1059], ["C", 0.1667, 0.6667, 0.1191], ["C", 0.3333, 0.0, 0.1191], ["C", 0.1667, 0.1667, 0.1191], ["C", 0.3333, 0.5, 0.1191], ["C", 0.5, 0.8333, 0.1191], ["C", 0.5, 0.3333, 0.1191], ["C", 0.6667, 0.6667, 0.1191], ["C", 0.8333, 0.0, 0.1191], ["C", 0.6667, 0.1667, 0.1191], ["C", 0.8333, 0.5, 0.1191], ["C", 0.0, 0.8333, 0.1191], ["C", 0.0, 0.3333, 0.1191], ["Si", 0.1667, 0.6667, 0.1588], ["Si", 0.3333, 0.0, 0.1588], ["Si", 0.1667, 0.1667, 0.1588], ["Si", 0.3333, 0.5, 0.1588], ["Si", 0.5, 0.8333, 0.1588], ["Si", 0.5, 0.3333, 0.1588], ["Si", 0.6667, 0.6667, 0.1588], ["Si", 0.8333, 0.0, 0.1588], ["Si", 0.6667, 0.1667, 0.1588], ["Si", 0.8333, 0.5, 0.1588], ["Si", 0.0, 0.8333, 0.1588], ["Si", 0.0, 0.3333, 0.1588], ["C", 1.0, 0.5, 0.1719], ["C", 0.1667, 0.8333, 0.1719], ["C", 0.0, 0.0, 0.1719], ["C", 0.1667, 0.3333, 0.1719], ["C", 0.3333, 0.6667, 0.1719], ["C", 0.3333, 0.1667, 0.1719], ["C", 0.5, 0.5, 0.1719], ["C", 0.6667, 0.8333, 0.1719], ["C", 0.5, 1.0, 0.1719], ["C", 0.6667, 0.3333, 0.1719], ["C", 0.8333, 0.6667, 0.1719], ["C", 0.8333, 0.1667, 0.1719], ["Si", 1.0, 0.5, 0.2117], ["Si", 0.1667, 0.8333, 0.2117], ["Si", 0.0, 0.0, 0.2117], ["Si", 0.1667, 0.3333, 0.2117], ["Si", 0.3333, 0.6667, 0.2117], ["Si", 0.3333, 0.1667, 0.2117], ["Si", 0.5, 0.5, 0.2117], ["Si", 0.6667, 0.8333, 0.2117], ["Si", 0.5, 1.0, 0.2117], ["Si", 0.6667, 0.3333, 0.2117], ["Si", 0.8333, 0.6667, 0.2117], ["Si", 0.8333, 0.1667, 0.2117], ["C", 0.1667, 0.6667, 0.225], ["C", 0.3333, 0.0, 0.225], ["C", 0.1667, 0.1667, 0.225], ["C", 0.3333, 0.5, 0.225], ["C", 0.5, 0.8333, 0.225], ["C", 0.5, 0.3333, 0.225], ["C", 0.6667, 0.6667, 0.225], ["C", 0.8333, 0.0, 0.225], ["C", 0.6667, 0.1667, 0.225], ["C", 0.8333, 0.5, 0.225], ["C", 0.0, 0.8333, 0.225], ["C", 0.0, 0.3333, 0.225], ["H", 0.1667, 0.6667, 0.2475], ["H", 0.3333, 0.0, 0.2475], ["H", 0.1667, 0.1667, 0.2475], ["H", 0.3333, 0.5, 0.2475], ["H", 0.5, 0.8333, 0.2475], ["H", 0.5, 0.3333, 0.2475], ["H", 0.6667, 0.6667, 0.2475], ["H", 0.8333, 0.0, 0.2475], ["H", 0.6667, 0.1667, 0.2475], ["H", 0.8333, 0.5, 0.2475], ["H", 0.0, 0.8333, 0.2475], ["H", 0.0, 0.3333, 0.2475], ["O", 0.3836, 0.6323, 0.7745], ["B", 0.2454, 0.7512, 0.6644], ["B", 0.4114, 0.3221, 0.622], ["O", 0.7413, 0.2511, 0.6523], ["B", 0.1612, 0.0293, 0.7063], ["B", 0.1754, 0.1598, 0.8661], ["O", 0.691, 0.9737, 0.772], ["O", 0.5292, 0.632, 0.7356], ["O", 0.4581, 0.4638, 0.8257], ["B", 0.8404, 0.9948, 0.9578], ["B", 0.4003, 0.4048, 0.8535], ["O", 0.4605, 0.4788, 0.8759], ["O", 0.7021, 0.8593, 0.9689], ["O", 0.1145, 0.032, 0.7338], ["O", 0.2768, 0.3034, 0.9265], ["O", 0.0382, 0.14, 0.8637], ["O", 0.7333, 0.372, 0.6928], ["Mg", 0.4942, 0.727, 0.634], ["O", 0.3592, 0.699, 0.9663], ["B", 0.6625, 0.8235, 0.936], ["B", 0.6797, 0.5953, 0.9493], ["O", 0.5582, 0.9537, 0.8714], ["B", 0.0902, 0.6707, 0.9506], ["B", 0.783, 0.6555, 0.6382], ["O", 0.3223, 0.1836, 0.9656], ["O", 0.1149, 0.6598, 0.6529], ["O", 0.9454, 0.0196, 0.7669], ["Mg", 0.0061, 0.4763, 0.908], ["Mg", 0.841, 0.1838, 0.9256], ["O", 0.85, 0.0426, 0.676], ["B", 0.5475, 0.1792, 0.8368], ["O", 0.8706, 0.3149, 0.7385], ["O", 0.3557, 0.9707, 0.8875], ["O", 0.1775, 0.637, 0.8246], ["B", 0.1125, 0.5679, 0.8463], ["O", 0.1032, 0.6493, 0.7604], ["B", 0.8072, 0.3779, 0.7527], ["O", 0.7963, 0.9638, 0.9288], ["O", 0.4899, 0.9608, 0.9652], ["O", 0.5528, 0.1711, 0.865], ["B", 0.3397, 0.9001, 0.6218], ["O", 0.815, 0.1886, 0.6108], ["Mg", 0.9744, 0.9713, 0.6484], ["Mg", 0.9136, 0.7587, 0.6949], ["B", 0.4163, 0.0776, 0.6964], ["O", 0.0464, 0.4954, 0.8675], ["O", 0.4722, 0.984, 0.6094], ["B", 0.4399, 0.6678, 0.7493], ["O", 0.5349, 0.5201, 0.9649], ["O", 0.4706, 0.456, 0.6082], ["O", 0.8461, 0.7646, 0.6572], ["O", 0.798, 0.3706, 0.7813], ["O", 0.5251, 0.158, 0.6787], ["O", 0.7098, 0.5808, 0.7058], ["O", 0.4261, 0.3409, 0.6505], ["B", 0.8156, 0.9948, 0.7703], ["B", 0.5299, 0.4887, 0.6525], ["O", 0.6557, 0.2932, 0.8222], ["O", 0.831, 0.6655, 0.6114], ["B", 0.7405, 0.248, 0.6232], ["O", 0.4182, 0.7777, 0.7342], ["O", 0.6596, 0.8254, 0.6116], ["O", 0.9704, 0.2753, 0.6973], ["B", 0.2998, 0.0571, 0.8961], ["O", 0.1935, 0.0616, 0.8809], ["B", 0.0631, 0.6621, 0.7364], ["O", 0.0095, 0.0043, 0.6107], ["O", 0.6713, 0.479, 0.9294], ["O", 0.781, 0.9628, 0.8534], ["B", 0.7289, 0.4675, 0.7106], ["Mg", 0.4985, 0.4978, 0.9148], ["O", 0.9713, 0.003, 0.9666], ["Mg", 0.5818, 0.6687, 0.6961], ["O", 0.0061, 0.5183, 0.6111], ["B", 0.898, 0.0809, 0.8669], ["O", 0.8345, 0.1291, 0.9661], ["B", 0.3789, 0.8209, 0.7103], ["O", 0.7477, 0.4526, 0.7399], ["B", 0.4858, 0.0293, 0.8755], ["B", 0.7275, 0.9928, 0.693], ["O", 0.6801, 0.3272, 0.965], ["B", 0.5532, 0.5305, 0.8071], ["B", 0.16, 0.3227, 0.9377], ["O", 0.6729, 0.3102, 0.6095], ["O", 0.3562, 0.1336, 0.9199], ["B", 0.859, 0.2314, 0.7159], ["O", 0.5309, 0.8236, 0.9304], ["O", 0.3826, 0.9174, 0.7807], ["O", 0.2818, 0.2684, 0.8507], ["O", 0.3489, 0.1908, 0.6094], ["O", 0.4922, 0.5873, 0.6613], ["O", 0.2076, 0.8555, 0.6101], ["O", 0.5694, 0.1563, 0.7796], ["B", 0.0839, 0.545, 0.6351], ["O", 0.3089, 0.1046, 0.7021], ["O", 0.0599, 0.2094, 0.6552], ["B", 0.7004, 0.0064, 0.8696], ["O", 0.3505, 0.8685, 0.6503], ["O", 0.798, 0.3452, 0.9216], ["O", 0.0592, 0.3219, 0.9207], ["O", 0.1481, 0.8014, 0.9656], ["O", 0.8165, 0.1293, 0.883], ["O", 0.6697, 0.5231, 0.6474], ["B", 0.4567, 0.8287, 0.9534], ["B", 0.1116, 0.3274, 0.6362], ["O", 0.873, 0.8203, 0.7356], ["O", 0.0673, 0.9603, 0.6858], ["Mg", 0.2599, 0.7031, 0.788], ["O", 0.806, 0.6564, 0.966], ["O", 0.16, 0.3209, 0.6107], ["O", 0.3281, 0.6658, 0.6107], ["O", 0.109, 0.4428, 0.6472], ["O", 0.2857, 0.7289, 0.691], ["O", 0.6598, 0.6919, 0.9291], ["O", 0.6499, 0.5852, 0.7888], ["O", 0.6162, 0.8627, 0.6908], ["Mg", 0.5365, 0.9818, 0.7499], ["B", 0.3141, 0.2052, 0.9382], ["O", 0.0154, 0.672, 0.713], ["B", 0.6747, 0.276, 0.7945], ["B", 0.6625, 0.2636, 0.6732], ["B", 0.453, 0.0393, 0.7949], ["O", 0.0985, 0.6651, 0.9232], ["O", 0.438, 0.0633, 0.8226], ["Mg", 0.701, 0.629, 0.7489], ["B", 0.72, 0.3847, 0.9382], ["B", 0.9782, 0.9498, 0.744], ["O", 0.424, 0.9692, 0.7124], ["B", 0.9625, 0.1845, 0.6761], ["O", 0.0194, 0.5369, 0.966], ["O", 0.7367, 0.0938, 0.7141], ["O", 0.1652, 0.3411, 0.9658]]}, "definitions": "The barrier for holes is the channel's valence edge less the insulator's, and that for electrons is the insulator's conduction edge less the channel's. By our own rule, the glass's valence edge passes over one filled level for every 20 anions, which in oxides usually puts it 0.2 to 0.7 eV under the highest, and with nitrogen can put it further. Its conduction edge passes over up to as many empty levels that are spread over fewer than ten atoms.", "notes_on_the_results": {"known_limit": "Against 12 measured cases on GaN and SiC, ten of this method's conduction edges were within about 0.8 eV, as often high as low. MgO's was about 3 eV too low, and that of an oxide of Al and Ti 1.5 eV too high. So a change in the barrier for electrons between insulators was no better than predicting none. "}, "run_times": ["r²SCAN and HSE06 on the channel's crystal (8 atoms): 8 s on 16 vCPUs (Intel Xeon).", "melt, quench and vibrations of the glass with PET-MAD, 6 runs (132 atoms): 3,527 to 3,620 s each on 4 vCPUs (AMD EPYC).", "r²SCAN relaxation of the glass in the DFT code, 6 runs (132 atoms): 134 to 739 s each on 16 vCPUs (AMD EPYC, Intel Xeon).", "levels of the glass in the DFT code, once with HSE06 and twice with dielectric-dependent PBE0, 6 runs (132 atoms): 233 to 580 s each on 16 vCPUs (AMD EPYC, Intel Xeon).", "melt and quench of the insulator on the channel with PET-MAD, 10 runs (300 atoms): 904 to 1,812 s each on 16 vCPUs (AMD EPYC, Intel Xeon).", "r²SCAN relaxation of the stack in the DFT code, 10 runs (396 atoms): 189 to 757 s each on 16 vCPUs (AMD EPYC, Intel Xeon)."]}